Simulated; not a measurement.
{"title": "First ligand exchange, on Ge(100)-(2×1), with one SH and one H on each dimer, and every SH on the same side of the row: WF₆ binds at S–H and loses F as HF", "sort": "first ligand exchange", "process": "Steps of this sort occur in a precursor's half-cycle of atomic layer deposition. These molecules and this surface are one of many combinations that were calculated for comparison, and need not be a working process.", "equation": "S–H* + WF₆ → S–WF₅* + HF", "notation": "A star marks what is bound to the surface.", "surface": "Ge(100)-(2×1), with one SH and one H on each dimer, and every SH on the same side of the row", "molecules": ["WF₆, tungsten hexafluoride", "HF, hydrogen fluoride"], "series": [{"series": "on several surfaces: WF₆ binds at X–H and loses F as HF", "what_changes": "the surface", "here": "Ge(100)-(2×1), with one SH and one H on each dimer, and every SH on the same side of the row"}], "method": {"slab": "The slab was cut from the bulk crystal, with 7 atomic layers and an H-capped back. The lowest 2 layers and their H are held. The best arrangements from annealing with the learned potential PET-MAD-S were at most 0.01 eV lower in DFT. The cell has r²SCAN+rVV10's own lattice constants. For this record DFT relaxed all but the 32 held atoms of the slab's 84 (Ge₅₆H₂₄S₄), in a periodic cell of 11.31 by 11.31 Å at 90° (1.28 nm²) that is 27.5 Å high.", "dft": "Plane-wave PAW DFT in our DFT code, with a cutoff of 570 eV (around which the plane waves fade out), a 2×2 mesh of k-points shifted from Γ by 0.5 and 0.5 of a step, Gaussian smearing of 0.01 eV and a dipole correction. Each gas is one molecule in a box, at the same cutoff. Structures were converged on r²SCAN+rVV10's own forces, to 0.03 eV/Å unless a doubt says otherwise, by our optimiser, in which a learned potential only chooses the next point. Each energy is then a single point with a search for lower electronic states, magnetic ones included. The values in HSE06-D3(BJ), rev-vdW-DF2 and RPBE are such single points on r²SCAN+rVV10's structures, and not those methods' own minima or saddles. RPBE has no dispersion term, so can put a state that dispersion binds, as it does a large adsorbed molecule, far too high.", "search": "Paths were searched with the potential PET-MAD (PET-MAD-S 1.6, learned from r²SCAN without spin), with D3(BJ) added. From 8 choices of reacting atoms it relaxed 224 poses with the bonds half made, tried to climb from 32 of them to saddles, and drove the bonds from 20 other starts, and found 48 paths, repeats included. The choices were of these sorts: at an SH bonded to one Ge, with that group's own hydrogen; at an SH bonded to one Ge, with that group's own hydrogen, from a start that also touches an SH bonded to one Ge. A second learned potential made 187 further searches for saddles and relaxed 200 poses of the adsorbed gas. The path that is given began as the second potential's proposal. 10 of the lowest paths were then tried in DFT. The record gives one that runs downhill from the gas if there is one, and otherwise the lowest, preferring those without side reactions. Each saddle has a negative curvature in DFT, and was followed down on both sides. A lower path, or another reaction altogether, may exist. Any barrier between the gas and the path's start wasn't searched for in DFT.", "clusters": "A value “on a cluster” is the slab's in HSE06-D3(BJ), plus the named method's less HSE06-D3(BJ)'s on H8F6Ge3S2W, which is cut from each structure around the reacting atoms, with H on its 6 cut bonds. A gas is its own cluster. Those runs are our DFT code's, all-electron and scalar-relativistic, with the functionals in x2c-TZVPPall with added diffuse functions, and with no counterpoise correction. Whatever the cluster leaves out, such as most of a molecule's binding by dispersion, stays the hybrid's. As a test of the cut, the change from r²SCAN+rVV10 to HSE06-D3(BJ) in the barrier differs by 0.01 eV between cluster and slab, or 1% of that value.", "zero_point_terms": "They are harmonic, from the vibrations of 13 atoms at and around the reacting bonds, with all the others held. Each is for r²SCAN+rVV10's own states, and needn't suit a method whose value is between others.", "warnings": "The optimiser's points go through the program's interface for dynamics, which can warn of a trajectory's energy whenever the search jumps to an unrelated structure. A real change of electronic state at a given structure shows against its single point, and is then listed as a doubt."}, "known_errors": ["This sort of step missed our check against measurements. Against 4 measured apparent activation energies, of silanes with silica's OH and of water with Al–CH₃, with zero-point terms added, r²SCAN+rVV10 was off by 0.27 eV on average (31% of their mean size), and too low in 2. On the same structures the error was 0.26 eV (30%) in HSE06-D3(BJ), 0.28 eV (33%) in rev-vdW-DF2, 0.48 eV (56%) in RPBE. Of 5 differences over 0.3 eV between those cases, r²SCAN+rVV10 had the right sign in 3, and was off by 0.45 eV (55%) on average. One reference was measured in supercritical CO₂, and one is our slope through two measured rates. No barrier of a metal precursor, or on a nitride, was checked. As a rough test of energies, one molecule's ligand exchanges in r²SCAN+rVV10 released this share of a whole cycle's measured heat, which includes the film's condensation: 72% for Al₂O₃.", "In 97 random steps of this kind, searched with one potential, a second search with twice the tries found a path more than 0.1 eV lower, or one with no barrier, in 16, where barriers averaged 0.9 eV. Three slower ones hadn't ended, and neither search can find a mechanism that wasn't among its routes.", "On our structures, mostly of non-metals, VASP's single points repeated 133 of r²SCAN+rVV10's barriers to 0.008 eV on average (1% of their mean size), and 159 reaction energies to 0.012 eV (1%). A finer k-mesh moved such values by under 0.01 eV on average (under 1%), and by 0.17 eV at most.", "Energies are electronic ones, extrapolated to no smearing, with no zero-point, thermal or entropy terms and no spin–orbit coupling. They hold for this slab and coverage, and the slab's size wasn't varied for this case."], "reacting_bonds": {"site_and_mechanism": "at an SH bonded to one Ge, with that group's own hydrogen, from a start that also touches an SH bonded to one Ge (as the search began, since a pair that it drew together doesn't meet on the path)", "bonds_to_form": ["H76–F87", "W85–S75"], "bonds_to_break": ["S75–H76"], "pairs_that_the_search_drew_together": ["W85–S81"], "bonds_free_to_break_or_stay": ["W85–F87"]}, "outcome": "One saddle was found on the path.", "values": [{"quantity": "barrier", "definition": "The energy of the saddle less that of the adsorbed complex. The path itself starts 0.06 eV above the latter, and no barrier between those two was calculated.", "eV": {"r²SCAN+rVV10": 0.9, "HSE06-D3(BJ)": 1.03, "rev-vdW-DF2": 0.98, "RPBE": 1.53, "ωB97M-V on a cluster": 1.11}, "agreement": "The slab's 3 methods with dispersion span 0.13 eV, or 14% of r²SCAN+rVV10's value.", "zero_point_term_to_add_eV": {"r²SCAN+rVV10": -0.03}}, {"quantity": "saddle's energy from the gas", "definition": "The energy of the saddle less that of the reactants apart. It's negative where the saddle lies below the gas's level.", "eV": {"r²SCAN+rVV10": 0.55, "HSE06-D3(BJ)": 0.63, "rev-vdW-DF2": 0.74, "RPBE": 1.83, "ωB97M-V on a cluster": 0.75}, "agreement": "The slab's 3 methods with dispersion agree on the sign, and span 0.19 eV, or 35% of r²SCAN+rVV10's value. RPBE, without dispersion, has the same sign as r²SCAN+rVV10.", "zero_point_term_to_add_eV": {"r²SCAN+rVV10": -0.02}}, {"quantity": "reverse barrier", "definition": "The energy of the saddle less that of the path's end.", "eV": {"r²SCAN+rVV10": 0.49, "HSE06-D3(BJ)": 0.54, "rev-vdW-DF2": 0.46, "RPBE": 0.42, "ωB97M-V on a cluster": 0.61}, "agreement": "The slab's 3 methods with dispersion span 0.08 eV, or 16% of r²SCAN+rVV10's value.", "zero_point_term_to_add_eV": {"r²SCAN+rVV10": -0.1}}, {"quantity": "largest rise", "definition": "Each method's own largest rise from one state to a later one, between the reactants and the products, among the states that it calculated. In r²SCAN+rVV10 it's from the adsorbed complex to the saddle.", "eV": {"r²SCAN+rVV10": 0.9, "HSE06-D3(BJ)": 1.03, "rev-vdW-DF2": 0.98, "RPBE": 1.83, "ωB97M-V on a cluster": 1.11}, "agreement": "The slab's 3 methods with dispersion span 0.13 eV, or 14% of r²SCAN+rVV10's value.", "zero_point_term_to_add_eV": {"r²SCAN+rVV10": -0.03}}, {"quantity": "adsorption energy", "definition": "The energy of the adsorbed complex less that of the reactants apart. It's negative where the gas binds, before it reacts. Only places near the reacting sites were searched.", "eV": {"r²SCAN+rVV10": -0.34, "HSE06-D3(BJ)": -0.39, "rev-vdW-DF2": -0.24, "RPBE": 0.3, "ωB97M-V on a cluster": -0.36}, "agreement": "The slab's 3 methods with dispersion agree on the sign, and span 0.15 eV, or 44% of r²SCAN+rVV10's value. RPBE, without dispersion, has the opposite sign to r²SCAN+rVV10.", "zero_point_term_to_add_eV": {"r²SCAN+rVV10": 0.01}}, {"quantity": "reaction energy", "definition": "The energy of the products apart less that of the reactants apart. It's negative where the step releases energy. The surface after was relaxed from this path's end, and may not be in its lowest form.", "eV": {"r²SCAN+rVV10": 0.28, "HSE06-D3(BJ)": 0.09, "rev-vdW-DF2": 0.29, "RPBE": 0.89, "ωB97M-V on a cluster": 0.3}, "agreement": "The slab's 3 methods with dispersion agree on the sign, and span 0.20 eV, or 71% of r²SCAN+rVV10's value. RPBE, without dispersion, has the same sign as r²SCAN+rVV10.", "zero_point_term_to_add_eV": {"r²SCAN+rVV10": -0.02}}, {"quantity": "reaction energy before anything leaves", "definition": "The energy of the path's end less that of the reactants apart.", "eV": {"r²SCAN+rVV10": 0.06, "HSE06-D3(BJ)": 0.09, "rev-vdW-DF2": 0.28, "RPBE": 1.41, "ωB97M-V on a cluster": 0.14}, "agreement": "The slab's 3 methods with dispersion agree on the sign, and span 0.22 eV. RPBE, without dispersion, has the same sign as r²SCAN+rVV10.", "zero_point_term_to_add_eV": {"r²SCAN+rVV10": 0.08}}, {"quantity": "desorption energy of what leaves", "definition": "The energy of the products apart less that of the path's end. It includes the surface's relaxation afterwards, and no barrier to it was searched for.", "eV": {"r²SCAN+rVV10": 0.22, "HSE06-D3(BJ)": 0.0, "rev-vdW-DF2": 0.01, "RPBE": -0.52, "ωB97M-V on a cluster": 0.16}, "agreement": "The slab's 3 methods with dispersion span 0.22 eV, or 100% of r²SCAN+rVV10's value. RPBE, without dispersion, has the opposite sign to r²SCAN+rVV10.", "zero_point_term_to_add_eV": {"r²SCAN+rVV10": -0.1}}], "rate_constants": {"about": "log₁₀ of rates in s⁻¹ over one saddle at one site, by harmonic transition-state theory. Each takes its method's energies, and r²SCAN+rVV10's quantum vibrations of the atoms that the zero-point terms cover, with those under 50 cm⁻¹ raised to that. The spread is that of the methods with dispersion. It isn't the whole error, since tunnelling, other paths, anharmonic motion and the other atoms' entropy are left out. None is given where a barrier is too low for the theory, or from a molecule that the method binds by under 3kT. They haven't been checked against measurements, and aren't rates of growth or etching.", "tables": [{"of": "From the gas over the saddle. It's for a free site and an ideal gas at 1 Torr, and holds while adsorbed molecules mostly desorb again. None is given where they would mostly fill the site.", "rates": [{"celsius": 100, "log10_per_second": {"r²SCAN+rVV10": -7.6, "HSE06-D3(BJ)": -8.7, "rev-vdW-DF2": -10.2, "RPBE": -24.9, "ωB97M-V on a cluster": -10.3}, "spread_in_decades": 2.7}, {"celsius": 200, "log10_per_second": {"r²SCAN+rVV10": -6.0, "HSE06-D3(BJ)": -6.9, "rev-vdW-DF2": -8.0, "RPBE": -19.7, "ωB97M-V on a cluster": -8.1}, "spread_in_decades": 2.1}, {"celsius": 300, "log10_per_second": {"r²SCAN+rVV10": -5.0, "HSE06-D3(BJ)": -5.7, "rev-vdW-DF2": -6.6, "RPBE": -16.2, "ωB97M-V on a cluster": -6.7}, "spread_in_decades": 1.7}, {"celsius": 400, "log10_per_second": {"r²SCAN+rVV10": -4.2, "HSE06-D3(BJ)": -4.8, "rev-vdW-DF2": -5.6, "RPBE": -13.8, "ωB97M-V on a cluster": -5.7}, "spread_in_decades": 1.5}]}, {"of": "From the adsorbed complex over the saddle. The molecule can desorb instead, so this doesn't rank gases by how readily they react.", "rates": [{"celsius": 100, "log10_per_second": {"r²SCAN+rVV10": -0.8, "HSE06-D3(BJ)": -2.6, "rev-vdW-DF2": -1.9, "RPBE": null, "ωB97M-V on a cluster": -3.7}, "spread_in_decades": 2.9}, {"celsius": 200, "log10_per_second": {"r²SCAN+rVV10": 1.6, "HSE06-D3(BJ)": 0.2, "rev-vdW-DF2": 0.7, "RPBE": null, "ωB97M-V on a cluster": -0.7}, "spread_in_decades": 2.3}, {"celsius": 300, "log10_per_second": {"r²SCAN+rVV10": 3.1, "HSE06-D3(BJ)": 2.0, "rev-vdW-DF2": 2.4, "RPBE": null, "ωB97M-V on a cluster": 1.3}, "spread_in_decades": 1.8}, {"celsius": 400, "log10_per_second": {"r²SCAN+rVV10": 4.2, "HSE06-D3(BJ)": 3.2, "rev-vdW-DF2": 3.6, "RPBE": null, "ωB97M-V on a cluster": 2.6}, "spread_in_decades": 1.6}]}, {"of": "Backwards from the path's end over the saddle. The molecule can desorb instead, so this doesn't rank gases by how readily they react.", "rates": [{"celsius": 100, "log10_per_second": {"r²SCAN+rVV10": 7.3, "HSE06-D3(BJ)": null, "rev-vdW-DF2": null, "RPBE": null, "ωB97M-V on a cluster": null}}, {"celsius": 200, "log10_per_second": {"r²SCAN+rVV10": 8.4, "HSE06-D3(BJ)": null, "rev-vdW-DF2": null, "RPBE": null, "ωB97M-V on a cluster": null}}]}]}, "notes": ["A separate search over sites and conformers found no product of this equation alone that lies more than 0.05 eV below this path's."], "states": {"about": "All of these are r²SCAN+rVV10's, unless a key names another method. An atom's number is its place in the cell, and a bonded neighbour is any atom within about 1.3 times the sum of the covalent radii, which at a saddle can be a mere contact. Energies count from the surface before the step, with any arriving gas far away. An imaginary wavenumber is from DFT's curvature along a direction that the optimiser's model gave, so its size is a lower limit. Stiff vibrations are the harmonic ones above 1300 cm⁻¹, of the atoms around the reacting bonds alone. Bader's charges are left out where their basins were doubtful, and on a slab with covalent bonds between like atoms, where their signs can mislead. Löwdin's are on another scale, and are too positive by the electrons that their orbitals miss, as their mean shows. A slab's gap and edges are those of the whole thin slab at its k-points, surface states and underside included, so they aren't the material's own. Those points omit Γ, so they can overstate even the slab's gap, and serve only to compare states. Where a molecule has no bound empty level, its LUMO is a state of its box. The dipole is the whole cell's, and is positive where its positive end is on top.", "in_order": [{"state": "the surface before the step", "is": "a minimum", "lengths_Å": {"S75–H76": 1.35}, "stiff_vibrations_per_cm": [2607, 2630], "bonded_neighbours_Å": {"S75": "H76 1.35, Ge50 2.24", "H76": "S75 1.35", "S81": "H82 1.35, Ge55 2.24"}, "loewdin_charges_e": {"S75": -0.23, "H76": 0.16, "S81": -0.21, "mean of all atoms": 0.03}, "gap_eV": {"r²SCAN+rVV10": 1.38, "HSE06-D3(BJ)": 1.78}, "band_edges_from_the_vacuum_eV": {"r²SCAN+rVV10": {"highest_filled": -5.39, "lowest_empty": -4.02}, "HSE06-D3(BJ)": {"highest_filled": -5.61, "lowest_empty": -3.83}}, "dipole_e_Å": -0.36}, {"state": "the arriving gas", "is": "a molecule of WF₆", "lengths_Å": {"W85–F87": 1.84}, "bonded_neighbours_Å": {"W85": "F91 1.84, F90 1.84, F89 1.84, F86 1.84, F87 1.84, F88 1.84", "F87": "W85 1.84"}, "loewdin_charges_e": {"W85": 2.41, "F87": -0.36, "mean of all atoms": 0.04}, "homo_lumo_gap_eV": {"r²SCAN+rVV10": 5.94, "HSE06-D3(BJ)": 7.39}}, {"state": "the adsorbed complex", "is": "a minimum off the path, the lowest that was found with the gas whole, which may lie at another site", "energy_eV": -0.34, "lengths_Å": {"W85–F87": 1.85, "F90–H79": 2.59, "W85–H80": 3.33}, "stiff_vibrations_per_cm": [2593, 2639], "bonded_neighbours_Å": {"H79": "Ge53 1.53", "H80": "Ge54 1.53", "W85": "F90 1.84, F86 1.84, F88 1.84, F89 1.84, F91 1.84, F87 1.85", "F87": "W85 1.85", "F90": "W85 1.84"}, "loewdin_charges_e": {"H79": -0.02, "H80": -0.03, "W85": 2.4, "F87": -0.37, "F90": -0.35, "mean of all atoms": 0.03}, "gap_eV": {"r²SCAN+rVV10": 0.05, "HSE06-D3(BJ)": 0.43}, "dipole_e_Å": -0.37}, {"state": "the path's start", "is": "a minimum", "energy_eV": -0.28, "lengths_Å": {"H76–F87": 2.49, "W85–S75": 2.7, "S75–H76": 1.36, "W85–S81": 4.44, "W85–F87": 1.87}}, {"state": "the saddle", "is": "a saddle", "energy_eV": 0.55, "lengths_Å": {"H76–F87": 1.19, "W85–S75": 2.55, "S75–H76": 1.59, "W85–S81": 4.21, "W85–F87": 2.13}, "angles_deg": {"S75–H76–F87": 136, "W85–F87–H76": 89, "H76–S75–W85": 67, "F87–W85–S75": 66}, "imaginary_wavenumber_per_cm": 690, "stiff_vibrations_per_cm": [1409, 2628], "bonded_neighbours_Å": {"S75": "H76 1.59, Ge50 2.27, W85 2.55", "H76": "F87 1.19, S75 1.59", "S81": "H82 1.35, Ge55 2.24", "W85": "F89 1.84, F88 1.85, F86 1.86, F91 1.87, F90 1.88, F87 2.13, S75 2.55", "F87": "H76 1.19, W85 2.13"}, "loewdin_charges_e": {"S75": -0.19, "H76": 0.31, "S81": -0.2, "W85": 2.24, "F87": -0.43, "mean of all atoms": 0.03}, "gap_eV": {"r²SCAN+rVV10": 0.67, "HSE06-D3(BJ)": 1.18}, "dipole_e_Å": -0.6}, {"state": "the path's end", "is": "a minimum", "energy_eV": 0.06, "lengths_Å": {"H76–F87": 0.98, "W85–S75": 2.35, "S75–H76": 3.09, "W85–S81": 4.34, "W85–F87": 2.38}, "stiff_vibrations_per_cm": [2608, 2906], "bonded_neighbours_Å": {"S75": "Ge50 2.25, W85 2.35", "H76": "F87 0.98", "S81": "H82 1.35, Ge55 2.23", "W85": "F89 1.85, F86 1.85, F88 1.86, F90 1.89, F91 1.90, F87 2.38, S75 2.35", "F87": "H76 0.98, W85 2.38"}, "loewdin_charges_e": {"S75": -0.22, "H76": 0.41, "S81": -0.19, "W85": 2.15, "F87": -0.42, "mean of all atoms": 0.03}, "gap_eV": {"r²SCAN+rVV10": 0.83, "HSE06-D3(BJ)": 1.31}, "dipole_e_Å": -0.69}, {"state": "the surface after the step", "is": "a minimum", "lengths_Å": {"W85–S75": 2.28, "W85–S81": 4.39}, "stiff_vibrations_per_cm": [2632], "bonded_neighbours_Å": {"S75": "W85 2.28, Ge50 2.29", "S81": "H82 1.35, Ge55 2.23", "W85": "F86 1.84, F89 1.85, F91 1.87, F90 1.88, F88 1.89, S75 2.28"}, "loewdin_charges_e": {"S75": -0.22, "S81": -0.19, "W85": 2.11, "mean of all atoms": 0.03}, "gap_eV": {"r²SCAN+rVV10": 0.55, "HSE06-D3(BJ)": 0.94}, "band_edges_from_the_vacuum_eV": {"r²SCAN+rVV10": {"highest_filled": -5.82, "lowest_empty": -5.27}, "HSE06-D3(BJ)": {"highest_filled": -6.03, "lowest_empty": -5.09}}, "dipole_e_Å": -0.67}, {"state": "the leaving gas", "is": "a molecule of HF", "lengths_Å": {"H76–F87": 0.92}, "stiff_vibrations_per_cm": [4092], "bonded_neighbours_Å": {"H76": "F87 0.92", "F87": "H76 0.92"}, "loewdin_charges_e": {"H76": 0.53, "F87": -0.46, "mean of all atoms": 0.04}, "homo_lumo_gap_eV": {"r²SCAN+rVV10": 9.74, "HSE06-D3(BJ)": 10.74}}]}, "structures": {"about": "Positions in Å of the reacting groups and the atoms that hold them, with the vacuum along +z. The slab is periodic in its plane, so two bonded atoms may be printed a cell apart. The minima and saddles are r²SCAN+rVV10's.", "the path's start": "Ge50 9.08 7.88 15.21; Ge55 11.86 10.79 15.29; S75 8.86 8.08 17.49; H76 8.03 7.01 17.59; S81 11.10 11.33 17.32; H82 12.31 11.69 17.79; W85 6.98 9.89 18.17; F86 6.83 11.70 18.58; F87 6.72 8.37 19.22; F88 5.18 10.05 18.60; F89 8.39 10.10 19.36; F90 6.20 8.97 16.71; F91 7.94 10.66 16.75", "the saddle": "Ge50 9.08 7.88 15.24; Ge55 11.84 10.80 15.28; S75 9.09 8.31 17.47; H76 7.83 7.67 18.20; S81 11.16 11.45 17.30; H82 12.34 12.00 17.64; W85 7.26 10.01 17.98; F86 7.23 11.82 18.36; F87 6.87 8.08 18.77; F88 5.59 10.09 18.76; F89 8.26 9.98 19.52; F90 6.32 9.15 16.59; F91 8.11 10.76 16.49", "the path's end": "Ge50 9.11 7.90 15.25; Ge55 11.84 10.80 15.27; S75 8.89 8.15 17.47; H76 6.18 6.94 18.31; S81 11.08 11.39 17.28; H82 12.20 12.06 17.62; W85 7.13 9.66 17.80; F86 7.61 11.44 18.04; F87 6.36 7.70 18.90; F88 5.54 10.08 18.67; F89 7.84 9.54 19.51; F90 5.96 8.70 16.68; F91 7.60 10.26 16.06"}, "run_times": ["search for the step's paths with the learned potential PET-MAD and D3(BJ) (91 atoms): 3,768 s on 16 vCPUs (AMD EPYC).", "first guesses at the step's saddles with the learned potential PET-MAD and D3(BJ) (91 atoms): 471 s on 16 vCPUs (AMD EPYC).", "searches for saddles and their ends with a learned potential, and not DFT, 3 runs (91 atoms): 32 to 343 s each on one shared H100.", "turning groups about their bonds, with no energies: 2 s on 4 vCPUs (AMD EPYC).", "relaxations with a learned potential, and not DFT, 2 runs (89 to 91 atoms): 43 to 52 s each on one shared H100.", "checks of the proposed structures with the learned potential PET-MAD and D3(BJ), 2 runs (91 atoms): 30 to 171 s each on 8 vCPUs (AMD EPYC, Intel Xeon).", "r²SCAN+rVV10 relaxation in our DFT code, with the learned potential PET-MAD choosing the steps, 11 runs (84 to 91 atoms): 72 to 229 s each on 16 vCPUs (AMD EPYC, Intel Xeon).", "r²SCAN+rVV10 single point in our DFT code, with a search for lower electronic states, 14 runs (84 to 91 atoms): 156 to 1,026 s each on 16 vCPUs (AMD EPYC, AMD EPYC 9755, Intel Xeon, Intel Xeon 6975P-C).", "r²SCAN+rVV10 relaxation of a molecule in our DFT code, with the learned potential PET-MAD choosing the steps, 2 runs (2 to 7 atoms): 12 to 19 s each on 8 vCPUs (AMD EPYC).", "r²SCAN+rVV10 single point of a molecule in our DFT code, with a search for lower electronic states, 2 runs (2 to 7 atoms): 14 to 31 s each on 8 vCPUs (AMD EPYC).", "r²SCAN+rVV10 search for saddles and their ends in our DFT code, with the learned potential PET-MAD choosing the steps (91 atoms): 4,743 s on 16 vCPUs (Intel Xeon).", "search for the lowest product with the learned potential PET-MAD and D3(BJ) (91 atoms): 474 s on 16 vCPUs (Intel Xeon).", "rev-vdW-DF2 single point of a molecule in our DFT code, with a search for lower electronic states, 2 runs (2 to 7 atoms): 14 to 19 s each on 8 vCPUs (AMD EPYC, Intel Xeon).", "RPBE single point of a molecule in our DFT code, with a search for lower electronic states, 2 runs (2 to 7 atoms): 11 to 12 s each on 8 vCPUs (AMD EPYC, Intel Xeon).", "HSE06-D3(BJ) single point of a molecule in our DFT code, with a search for lower electronic states (7 atoms): 12 s on one H200.", "HSE06-D3(BJ) single point of a molecule in our DFT code, with a search for lower electronic states (2 atoms): 21 s on 8 vCPUs (Intel Xeon).", "rev-vdW-DF2 single point in our DFT code, with a search for lower electronic states (84 atoms): 363 s on 16 vCPUs (Intel Xeon).", "RPBE single point in our DFT code, with a search for lower electronic states (84 atoms): 172 s on 16 vCPUs (Intel Xeon).", "HSE06-D3(BJ) single point in our DFT code, with a search for lower electronic states (84 atoms): 24 s on one H100.", "rev-vdW-DF2 single points on 4 structures in our DFT code, with a search for lower electronic states (91 atoms): 1,518 s on 16 vCPUs (Intel Xeon).", "RPBE single points on 4 structures in our DFT code, with a search for lower electronic states (91 atoms): 616 s on 16 vCPUs (AMD EPYC).", "HSE06-D3(BJ) single points on 4 structures in our DFT code, with a search for lower electronic states (91 atoms): 122 s on one H100.", "r²SCAN+rVV10 force constants by finite differences in our DFT code, 5 runs (84 to 91 atoms): 546 to 3,107 s each on 16 vCPUs (AMD EPYC, Intel Xeon).", "r²SCAN+rVV10 force constants by finite differences in our DFT code, 2 runs (2 to 7 atoms): 53 to 131 s each on 8 vCPUs (AMD EPYC, Intel Xeon).", "single points of a molecule or a capped cluster in HSE06-D3(BJ), ωB97M-V, r²SCAN+rVV10, in a triple-zeta basis, in our DFT code, 7 runs (2 to 20 atoms): 4 to 69 s each on 8 vCPUs (AMD EPYC, Intel Xeon)."]}